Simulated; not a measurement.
{"formula": "NaPuSnCl6", "space_group": "P-31c", "property": "band gap", "method": {"name": "HSE06, without phonons or spin–orbit coupling", "program": "dft", "known_error": "We have no test on such magnets, and in our tests on four magnetic dioxides of actinides HSE06 missed the measured gap by 0.3 eV on average."}, "notes": ["Spin–orbit coupling, which is left out, splits a partly filled f shell, and may change this gap markedly.", "The remaining notes are on the crystal's structure and ground state.", "A partly filled 5f shell has several states in r²SCAN, and a calculation can end in one that is up to 0.1 eV per atom above the lowest, with another gap and another ranking of the magnetic orders.", "r²SCAN puts the filled 5f levels of plutonium too high and the empty ones too low, so the real gap may be much wider than r²SCAN's, as it was by 1.5 to 2 eV in our tests of three dioxides.", "r²SCAN+rVV10 can choose the wrong magnetic order, or give one to a crystal that really has none."], "caution": "The crystal's structure or ground state is in some doubt; see the notes after the results.", "structure": {"cell": {"a": 6.975, "c": 12.109}, "sites": [["Na", "2c", "1/3", "2/3", 0.25], ["Pu", "2d", "2/3", "1/3", 0.25], ["Sn", "2b", 0, 0, 0], ["Cl", "12i", 0.0033, 0.345, 0.626]], "relaxed_in": "r²SCAN+rVV10", "starting_structure": "a calculated one from the Alexandria database"}, "values": {"band_gap_eV": 3.27, "gap_type": "direct", "valence_top_at": "M", "conduction_bottom_at": "M", "least_direct_gap_eV": 3.27, "band_gap_with_spin_orbit_eV": null}, "ground_state": {"method": "r²SCAN+rVV10", "program": "dft", "energy_above_hull_meV_per_atom": 63, "band_gap_eV": 1.08, "band_gap_with_spin_orbit_eV": 0.91, "magnetic_order": "ferromagnetic", "kind_of_order_is_decided_in_this_method": false}, "notes_on_the_results": {"notes": ["Both edges belong to the majority spin.", "HSE06 with spin–orbit coupling isn't set up here for magnets. The change that the coupling makes in r²SCAN+rVV10 would leave a gap of 3.10 eV, but what it does to this partly filled shell there needn't hold in HSE06.", "The remaining notes are on the crystal's structure and ground state.", "The ground state's moments on plutonium are the spins alone, without the orbital moments that spin–orbit coupling brings. The real moments on plutonium, and their order, may be quite different, or they may vanish.", "The magnetic order is undecided, since the lowest states are too close to rank with confidence.", "A distortion to a lower symmetry strains the crystal by up to 0.6% and shifts atoms by up to 0.01 Å, which is averaged out in the structure that is given."]}, "run_times": {"this_property": ["HSE06 single point with band energies (18 atoms, 18 k-points, bands at 6 k-points, spin-polarised): 5.6 min on 16 vCPUs (AMD EPYC).", "HSE06 single point with band energies (18 atoms, 18 k-points, bands at 6 k-points, spin-polarised): 6.2 min on 32 vCPUs (Intel Xeon).", "PBEsol+U single point, 2 runs (18 atoms, 9 k-points, spin-polarised): 30 to 46 s each on 4 vCPUs (Intel Xeon).", "PBEsol+U search for the lowest filling of the orbitals (18 atoms, 9 k-points, spin-polarised, light settings): 2.5 min on 4 vCPUs (Intel Xeon).", "Together these used 5.0 vCPU-hours."]}}